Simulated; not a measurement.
{"formula": "Ag3O", "space_group": "P-31m", "property": "thermal expansion", "method": {"name": "the quasi-harmonic approximation to first order (Grüneisen's relation), by finite displacements in r²SCAN", "program": "The DFT code for the forces and stresses, with our own scripts for the phonons and their sums", "known_error": "In our test of r²SCAN on 24 metals, mostly elements, the mean coefficient near 300 K was typically 10% from the measured one, and nine in ten were within 27%, while along an axis r²SCAN and PBEsol differed by up to 7 × 10⁻⁶/K in seven metals, and by 17 in a layered one."}, "notes": ["The phonons are frozen waves at one special wavevector, in a supercell of 32 atoms, with the crystal pulled and pushed by up to 0.8%.", "The modes and the stiffness are kept as at 0 K, so above 300 K a real crystal's coefficient usually rises further than these do.", "The full quasi-harmonic approximation, which lets the crystal soften as it swells, is no surer than the first order. Here the full approximation takes each frequency as a straight line in the strain. In our test on seven cubic crystals, a fifth to a third of its rise over the first-order value came from that simplification.", "In our test, a finer set of wavevectors typically moved the Grüneisen parameter of a group of modes by under 0.1, but by up to 0.4, and its mean frequency by up to 6%.", "The listed modes are at the volume of 0 K, and their Grüneisen parameters are for pressure from all sides. A single mode's is less sure than a group's, above all at a low frequency.", "In a metal the axes are much less sure than their mean.", "Left out are defects, melting and other changes of phase, and any anharmonicity beyond the modes' shift with strain.", "A mean coefficient is over the directions, and at one temperature unless a range is named. The bulk moduli are Reuss's bound. Those at 0 and 300 K are the static lattice's at those temperatures' volumes, so they have only the softening that comes from swelling. The modes are grouped by frequency, and their Grüneisen parameters are weighted by heat capacity. Those, the thermal pressures and any compliances are at the volume of 0 K with zero-point motion, and the mean coefficient is the thermal pressure over three times the modulus there.", "Wavevectors q are in the reciprocal axes of the conventional cell.", "The remaining notes are on the crystal's structure and ground state.", "r²SCAN puts Cu's and Ag's filled d levels too high, so such a compound's gap is typically 0.6 to 1.1 eV too narrow, and can close."], "caution": "Some of these results are doubtful; see the notes after them.", "structure": {"cell": {"a": 5.322, "c": 4.972}, "sites": [["Ag", "6k", 0.3112, 0, 0.2795], ["O", "2c", "1/3", "2/3", 0]], "relaxed_in": "r²SCAN", "starting_structure": "a measured one from the Crystallography Open Database"}, "values": {"mean_linear_expansion_at_300_K_1e-6_per_K": 16.1, "expansion_by_axis_at_300_K_1e-6_per_K": {"a": 22, "b": 22, "c": 3.6}, "thermal_pressure_by_axis_at_300_K_MPa_per_K": {"a": 5.2, "b": 5.2, "c": 5.1}, "compliances_at_0_K_per_TPa": {"S11 + S12": 11.1, "S13": -6.98, "S33": 15.0}, "mean_linear_expansion_by_temperature_1e-6_per_K": {"100 K": 11.3, "200 K": 15.0, "300 K": 16.1, "400 K": 16.5, "500 K": 16.7, "700 K": 16.9, "1000 K": null, "1300 K": null}, "mean_linear_expansion_from_300_to_1000_K_1e-6_per_K": null, "fully_quasi_harmonic_expansion_at_300_K_1e-6_per_K": 18.0, "mean_gruneisen_parameter_at_300_K": 2.04, "mean_frequency_by_third_of_the_modes_cm-1": {"lowest": 68, "middle": 121, "highest": 278}, "gruneisen_parameter_by_third_of_the_modes": {"lowest": 1.7, "middle": 2.3, "highest": 2.2}, "part_of_mean_expansion_by_third_of_the_modes_1e-6_per_K": {"lowest": 4.7, "middle": 6.2, "highest": 5.2}, "thermal_pressure_at_300_K_MPa_per_K": 5.2, "zero_point_swelling_percent_of_volume": 0.6, "volume_at_300_K_Å3_per_atom": 15.5, "density_at_300_K_g_per_cm3": 9.1, "static_bulk_modulus_GPa": 111, "bulk_modulus_at_0_K_GPa": 108, "bulk_modulus_at_300_K_GPa": 102, "heat_capacity_at_constant_pressure_at_300_K_J_per_K_mol_atoms": 24.2, "specific_heat_at_300_K_J_per_g_K": 0.286, "electrons_part_of_heat_capacity_J_per_K_mol_atoms": 0.1, "calculated_wavevectors": [{"at": "q = (1/2, 0, 1/4)", "modes_as_cm-1_and_gruneisen_parameter": [[50, 0.5], [55, 1.2], [60, 1.4], [65, 1.4], [70, 2.2], [73, 2.5], [84, 1.8], [86, 2.6], [88, 1.8], [99, 2.6], [104, 2.4], [113, 2.1], [123, 2.4], [138, 2.5], [139, 2.3], [162, 2.4], [167, 1.9], [181, 2.05], [255, 2.63], [291, 2.87], [294, 2.13], [327, 2.49], [350, 1.68], [358, 1.72]]}]}, "measured": ["Measured: volume 15.16 Å³/atom (diffraction)."], "ground_state": {"method": "r²SCAN", "program": "dft", "energy_above_hull_meV_per_atom": 0, "magnetic_order": "none"}, "notes_on_the_results": {"notes": ["The wavevectors were chosen by the learned potentials PET-OMAD and PET-MAD, which give 16.2 and 14.4 × 10⁻⁶/K for the mean coefficient at 300 K, on structures that the potentials relaxed and DFT didn't. In our tests such a set typically missed a denser one's mean coefficient by 1%, and one time in ten by 4%, and an axis by three times as much.", "By 1000 K its length along an axis has changed by over 1.7%, beyond which this first-order theory isn't trusted. At face value, and if the crystal stays solid, its mean coefficients in 10⁻⁶/K are 17.0 at 1000 K, 17.0 at 1300 K and an average of 16.8 from 300 to 1000 K, none of which is counted as a result.", "No mode at these wavevectors has a negative Grüneisen parameter.", "In DFT the crystal has no imaginary mode at the wavevectors that were calculated for these numbers, near the volume that zero-point motion gives it. The electrons are smeared by 0.25 eV, which can hide an instability that comes from states near the Fermi level. The crystal is stable throughout the zone in the learned potentials PET-OMAD, PET-MAD and PET-OMat, on structures that the potentials relaxed and DFT didn't.", "A separate calculation of its harmonic spectrum, by frozen waves, found no imaginary mode at its own wavevectors."]}, "run_times": {"this_property": ["The learned potential PET-OMAD, relaxation, and quasi-harmonic phonons in supercells (8-atom unit cell): 84 s on 4 vCPUs (AMD EPYC).", "The learned potential PET-MAD, relaxation, and quasi-harmonic phonons in supercells (8-atom unit cell): 1.9 min on 4 vCPUs (AMD EPYC).", "The learned potential PET-OMat, relaxation, and quasi-harmonic phonons in supercells (8-atom unit cell): 82 s on 4 vCPUs (AMD EPYC).", "r²SCAN single point, 14 runs (8 atoms, 10×10×10 k-mesh): 38 to 66 s each on 4 vCPUs (Intel Xeon), summing to 12 min.", "r²SCAN single point, 28 runs (32 atoms, 60 k-points): 30 s to 2.4 min each on 16 vCPUs, summing to 37 min.", "Together these used 11 vCPU-hours."]}}